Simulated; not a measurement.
{"series": "Permittivity and gap: rutile TiO₂ with n times 1 C for Ti, with its cations in a quasi-random order, stress-free", "what_changes": "the share", "about": "These values are gathered from the members' own records, and the series may have further members that aren't given here. A pair of members is compared in the methods that have both. The methods disagree on it if two put it in opposite orders, each by more than any stated margin, and it's otherwise too close to tell if one is within that margin. Signs are counted likewise. A percentage is null where the mean size is within the margin. Agreement between methods doesn't show that they're right.", "quantities": [{"quantity": "1000 over the mean static permittivity", "methods_and_checks": [{"for": ["n = 0"], "about": "DFT in VASP at 0 K, in small ordered cells, from structures that the learned potential PET-MAD proposed. Each functional has its own relaxations. A ferroelectric cell's permittivity is that of one frozen domain. So a dopant or strain that makes it more polar can lower it here, and yet raise it at room temperature, by bringing the Curie point nearer. No such permittivity has a check against measurements. Of the checks against measurements that bear on such cells, r²SCAN+rVV10 passed 1 and missed 2, as the members' records say. Undoped rutile TiO₂ is much too soft here. Its permittivity in r²SCAN+rVV10 is about 270 along a and 440 along c, against a measured 90 and 167 at room temperature, and 115 and 251 at 4 K (Samara and Peercy). So it probably turns polar too readily with strain or dopants. In PBEsol even the stress-free crystal distorts, by its vibration at (½, ½, ¼), which the real one doesn't."}, {"for": ["n = 1 in 16 formula units, Ti₁₅CO₃₂", "n = 1 in 8 formula units, Ti₇CO₁₆"], "about": "DFT in VASP at 0 K, in small ordered cells, from structures that the learned potential PET-MAD proposed. Each functional has its own relaxations. A ferroelectric cell's permittivity is that of one frozen domain. So a dopant or strain that makes it more polar can lower it here, and yet raise it at room temperature, by bringing the Curie point nearer. No such permittivity has a check against measurements. Of the checks against measurements that bear on such cells, r²SCAN+rVV10 passed 1 and missed 3, as the members' records say. It missed the check of changes with doping and alloying. A doped cell is one arrangement in one shape of cell, either of which can decide the sign of a change. Undoped rutile TiO₂ is much too soft here. Its permittivity in r²SCAN+rVV10 is about 270 along a and 440 along c, against a measured 90 and 167 at room temperature, and 115 and 251 at 4 K (Samara and Peercy). So it probably turns polar too readily with strain or dopants. In PBEsol even the stress-free crystal distorts, by its vibration at (½, ½, ¼), which the real one doesn't."}], "members": [{"member": "n = 0", "note": "Its own record lists a doubt.", "r²SCAN+rVV10": 3.1, "PBEsol": 2.1, "LDA": 4.1}, {"member": "n = 1 in 16 formula units, Ti₁₅CO₃₂", "note": "By formal charges, its ions' shifts give a polarisation in µC/cm² of 22.5 in r²SCAN+rVV10, 22.5 in PBEsol and 23.2 in the LDA. Its own record lists a doubt.", "r²SCAN+rVV10": 6.3, "PBEsol": 2.6, "LDA": 8.3}, {"member": "n = 1 in 8 formula units, Ti₇CO₁₆", "note": "By formal charges, its ions' shifts give a polarisation in µC/cm² of 33.8 in r²SCAN+rVV10, 31.5 in PBEsol and 34.9 in the LDA. Its own record lists a doubt.", "r²SCAN+rVV10": 13.3, "PBEsol": 14.2, "LDA": 14.2}], "agreement": {"margin": 0.4, "all methods": {"on_each_member's_sign": {"agree": 3, "disagree": 0}, "on_each_pair's_order": {"agree": 3, "disagree": 0}}, "PBEsol against r²SCAN+rVV10": {"on_each_member's_sign": {"agree": 3, "disagree": 0}, "on_each_pair's_order": {"agree": 3, "disagree": 0}, "mean_difference": -1.27, "mean_absolute_difference_as_percent_of_the_mean_size": 24.7, "mean_absolute_difference_in_changes_between_members_as_percent_of_their_mean_size": 45.1}, "LDA against r²SCAN+rVV10": {"on_each_member's_sign": {"agree": 3, "disagree": 0}, "on_each_pair's_order": {"agree": 3, "disagree": 0}, "mean_difference": 1.3, "mean_absolute_difference_as_percent_of_the_mean_size": 17.2, "mean_absolute_difference_in_changes_between_members_as_percent_of_their_mean_size": 10.8}}}, {"quantity": "the permittivity between fields of ±1 MV/cm along the most polarisable axis", "methods_and_checks": [{"for": ["n = 0"], "about": "DFT in VASP at 0 K, in small ordered cells, from structures that the learned potential PET-MAD proposed. Each functional has its own relaxations. Of the checks against measurements that bear on such cells, r²SCAN+rVV10 passed none and missed 1, as the members' records say."}, {"for": ["n = 1 in 16 formula units, Ti₁₅CO₃₂", "n = 1 in 8 formula units, Ti₇CO₁₆"], "about": "DFT in VASP at 0 K, in small ordered cells, from structures that the learned potential PET-MAD proposed. Each functional has its own relaxations. Of the checks against measurements that bear on such cells, r²SCAN+rVV10 passed none and missed 1, as the members' records say. A doped cell is one arrangement in one shape of cell, either of which can decide the sign of a change."}], "members": [{"member": "n = 0", "note": "Its own record lists a doubt.", "r²SCAN+rVV10": 304.0, "PBEsol": 415.0, "LDA": 272.0}, {"member": "n = 1 in 16 formula units, Ti₁₅CO₃₂", "note": "Its own record lists a doubt.", "r²SCAN+rVV10": 153.0, "PBEsol": 198.0, "LDA": 138.0}, {"member": "n = 1 in 8 formula units, Ti₇CO₁₆", "note": "Its own record lists a doubt.", "r²SCAN+rVV10": 92.5, "PBEsol": 101.0, "LDA": 86.3}], "agreement": {"margin": 8.2, "all methods": {"on_each_member's_sign": {"agree": 3, "disagree": 0}, "on_each_pair's_order": {"agree": 3, "disagree": 0}}, "PBEsol against r²SCAN+rVV10": {"on_each_member's_sign": {"agree": 3, "disagree": 0}, "on_each_pair's_order": {"agree": 3, "disagree": 0}, "mean_difference": 54.8, "mean_absolute_difference_as_percent_of_the_mean_size": 29.9, "mean_absolute_difference_in_changes_between_members_as_percent_of_their_mean_size": 48.5}, "LDA against r²SCAN+rVV10": {"on_each_member's_sign": {"agree": 3, "disagree": 0}, "on_each_pair's_order": {"agree": 3, "disagree": 0}, "mean_difference": -17.7, "mean_absolute_difference_as_percent_of_the_mean_size": 9.7, "mean_absolute_difference_in_changes_between_members_as_percent_of_their_mean_size": 12.2}}}, {"quantity": "the gap, in eV", "methods_and_checks": [{"for": ["n = 0"], "about": "DFT in VASP at 0 K, in small ordered cells, from structures that the learned potential PET-MAD proposed. Each functional has its own relaxations, but for the hybrids and any G₀W₀, which are on the r²SCAN+rVV10 structures. Of the checks against measurements that bear on such cells, HSE06 passed 1 and missed none, as the members' records say."}, {"for": ["n = 1 in 16 formula units, Ti₁₅CO₃₂", "n = 1 in 8 formula units, Ti₇CO₁₆"], "about": "DFT in VASP at 0 K, in small ordered cells, from structures that the learned potential PET-MAD proposed. Each functional has its own relaxations, but for the hybrids and any G₀W₀, which are on the r²SCAN+rVV10 structures. Of the checks against measurements that bear on such cells, HSE06 passed 1 and missed none, as the members' records say. A doped cell is one arrangement in one shape of cell, either of which can decide the sign of a change."}], "members": [{"member": "n = 0", "note": "Its own record lists a doubt.", "r²SCAN+rVV10": 2.21, "PBEsol": 1.87, "LDA": 1.84, "HSE06": 3.4, "dielectric-dependent hybrid": 3.0, "G₀W₀": 3.56}, {"member": "n = 1 in 16 formula units, Ti₁₅CO₃₂", "note": "Its own record lists a doubt.", "r²SCAN+rVV10": 2.35, "PBEsol": 1.99, "LDA": 1.97, "HSE06": 3.54, "dielectric-dependent hybrid": 3.28}, {"member": "n = 1 in 8 formula units, Ti₇CO₁₆", "note": "Its own record lists a doubt.", "r²SCAN+rVV10": 2.54, "PBEsol": 2.2, "LDA": 2.14, "HSE06": 3.75, "dielectric-dependent hybrid": 3.6}], "agreement": {"margin": 0.02, "all methods": {"on_each_member's_sign": {"agree": 3, "disagree": 0}, "on_each_pair's_order": {"agree": 3, "disagree": 0}}, "PBEsol against r²SCAN+rVV10": {"on_each_member's_sign": {"agree": 3, "disagree": 0}, "on_each_pair's_order": {"agree": 3, "disagree": 0}, "mean_difference": -0.347, "mean_absolute_difference_as_percent_of_the_mean_size": 14.6, "mean_absolute_difference_in_changes_between_members_as_percent_of_their_mean_size": 6.1}, "LDA against r²SCAN+rVV10": {"on_each_member's_sign": {"agree": 3, "disagree": 0}, "on_each_pair's_order": {"agree": 3, "disagree": 0}, "mean_difference": -0.383, "mean_absolute_difference_as_percent_of_the_mean_size": 16.2, "mean_absolute_difference_in_changes_between_members_as_percent_of_their_mean_size": 9.1}, "HSE06 against r²SCAN+rVV10": {"on_each_member's_sign": {"agree": 3, "disagree": 0}, "on_each_pair's_order": {"agree": 3, "disagree": 0}, "mean_difference": 1.2, "mean_absolute_difference_as_percent_of_the_mean_size": 50.6, "mean_absolute_difference_in_changes_between_members_as_percent_of_their_mean_size": 6.1}, "dielectric-dependent hybrid against r²SCAN+rVV10": {"on_each_member's_sign": {"agree": 3, "disagree": 0}, "on_each_pair's_order": {"agree": 3, "disagree": 0}, "mean_difference": 0.927, "mean_absolute_difference_as_percent_of_the_mean_size": 39.2, "mean_absolute_difference_in_changes_between_members_as_percent_of_their_mean_size": 81.8}}}]}